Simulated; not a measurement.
{"formula": "Rb2AgIrCl6", "space_group": "Fm-3m", "property": "band gap under pressure", "method": {"name": "r²SCAN+rVV10, from cells of slightly less and more volume with the shape and atoms relaxed, at 0 K", "program": "dft", "known_error": "In our tests of r²SCAN on nine mostly stiff crystals without moments, the gap's dE/d ln V was on average 1.0 eV from the measured one and its dE/dP 7 meV per GPa, though a soft crystal's error per GPa can be many times that."}, "notes": ["The slopes leave out spin–orbit coupling, which can change them.", "The remaining notes are on the crystal's structure and ground state.", "r²SCAN+rVV10 puts Cu's and Ag's filled d levels too high, so such a compound's gap is typically 1 to 2 eV too narrow, and can close.", "With spin–orbit coupling a gap in r²SCAN+rVV10 is usually too narrow, so it needn't be nearer the real one than the gap without."], "caution": "Some of these results are doubtful; see the notes after them.", "values": {"gap_slope_with_pressure_meV_per_GPa": 16.2, "gap_slope_with_log_volume_eV": -0.66, "least_direct_gap_slope_with_log_volume_eV": -0.66, "hydrostatic_bulk_modulus_GPa": 40.6}, "structure": {"cell": {"a": 9.998}, "sites": [["Rb", "8c", 0.25, 0.25, 0.25], ["Ag", "4a", 0, 0, 0], ["Ir", "4b", 0.5, 0.5, 0.5], ["Cl", "24e", 0.2639, 0, 0]], "relaxed_in": "r²SCAN+rVV10", "starting_structure": "a calculated one from the Alexandria database"}, "ground_state": {"method": "r²SCAN+rVV10", "program": "dft", "energy_above_hull_meV_per_atom": 0, "band_gap_eV": 1.08, "band_gap_with_spin_orbit_eV": 0.91, "magnetic_order": "none"}, "notes_on_the_results": {"notes": ["With 2% less and more volume (steps of 0.02 in ln V), and the shape and atoms relaxed, the pressure changes by +0.86 and −0.76 GPa, which is a bulk modulus of 40.6 GPa.", "The r²SCAN+rVV10 gap changes by +13 meV when squeezed and by −13 meV when stretched, so dE/d ln V is −0.66 eV and dE/dP is 16.2 meV per GPa.", "The gap stays direct, so the least direct gap has nearly the same slope.", "A slope of under 1 eV in the volume is within the method's error, so even its sign is unsure."]}, "run_times": {"this_property": ["r²SCAN+rVV10 relaxation in a fixed cell, 3 runs (10 atoms, 6×6×6 k-mesh): from 4 s (2 steps) to 9 s (3 steps) on 16 vCPUs, summing to 20 s.", "r²SCAN+rVV10 single point with band energies, 3 runs (10 atoms, 4×4×4 k-mesh, bands at 8 k-points): 7 to 13 s each on 4 vCPUs (Intel Xeon), summing to 27 s.", "Together these used 7.1 vCPU-minutes."]}}